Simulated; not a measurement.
{"series": "Wet etching by water, with no further water molecules: Si–NHSiH₃, with NH₂ or F on the centre", "what_changes": "the number of F groups on the centre", "about": "These values are gathered from the members' own records, and the series may have further members that aren't given here. A pair of members is compared in the methods that have both. The methods disagree on it if two put it in opposite orders, each by more than any stated margin, and it's otherwise too close to tell if one is within that margin. Signs are counted likewise. A percentage is null where the mean size is within the margin. Agreement between methods doesn't show that they're right.", "quantities": [{"quantity": "the free-energy barrier at 25 °C, in kJ/mol, as the largest rise from the separate reactants, their complex or an intermediate", "methods_and_checks": ["Each cluster is a free molecule, whose name gives the bond that breaks after a dash, or as atoms 1 and 2 of its SMILES, and one step's rate isn't a film's etch rate. The functionals' values are def2-TZVPD single points by PySCF 2.15.1, in SMD water unless another continuum is named, on B3LYP-D4's structures, which a learned potential proposed, and with B3LYP-D4's vibrations. Any CCSD(T) is Psi4 1.11's DLPNO, with MP2's correction to the basis limit and ωB97M-V's solvation. The separate reactants are the cluster alone, and the etchant with its waters, each at 1 mol/L but for water, which is pure. Every method's barrier is along the path whose top is the lowest found by ωB97M-V, though it may start from a minimum beside that path, and every method's highest free energy is on that same path, which needn't be the lowest by the other methods. These calculations missed their check against measurements. ωB97M-V's barriers are 13 kJ/mol (17%) off on average for molecules in water, and order 49 of 53 clearly different pairs rightly, but its differences are about as far off as the measured ones are large. Against films' etch rates it's 27 kJ/mol (30%) off for Si, Ge and their compounds, and 44 (54%) too low for metals' oxides. It orders only 24 of 35 clear pairs of films rightly, and wrongly makes nitride faster than silica in dilute HF, and Ge slower than Si in H₂O₂."]}, {"quantity": "the path's highest free energy above the separate reactants at 25 °C, in kJ/mol", "methods_and_checks": ["Each cluster is a free molecule, whose name gives the bond that breaks after a dash, or as atoms 1 and 2 of its SMILES, and one step's rate isn't a film's etch rate. The functionals' values are def2-TZVPD single points by PySCF 2.15.1, in SMD water unless another continuum is named, on B3LYP-D4's structures, which a learned potential proposed, and with B3LYP-D4's vibrations. Any CCSD(T) is Psi4 1.11's DLPNO, with MP2's correction to the basis limit and ωB97M-V's solvation. The separate reactants are the cluster alone, and the etchant with its waters, each at 1 mol/L but for water, which is pure. Every method's barrier is along the path whose top is the lowest found by ωB97M-V, though it may start from a minimum beside that path, and every method's highest free energy is on that same path, which needn't be the lowest by the other methods. These calculations missed their check against measurements. ωB97M-V's barriers are 13 kJ/mol (17%) off on average for molecules in water, and order 49 of 53 clearly different pairs rightly, but its differences are about as far off as the measured ones are large. Against films' etch rates it's 27 kJ/mol (30%) off for Si, Ge and their compounds, and 44 (54%) too low for metals' oxides. It orders only 24 of 35 clear pairs of films rightly, and wrongly makes nitride faster than silica in dilute HF, and Ge slower than Si in H₂O₂."], "members": [{"member": "Si(NH₂)₂F–NHSiH₃", "ωB97M-V": 87.3, "PBE0-D3(BJ)": 82.2, "r²SCAN-D4": 76.5, "LC-ωPBE-D3(BJ)": 86.1, "CCSD(T)": 96.3, "ωB97M-V in C-PCM": 93.0}, {"member": "SiF₃–NHSiH₃", "ωB97M-V": 105.2, "PBE0-D3(BJ)": 98.0, "r²SCAN-D4": 93.0, "LC-ωPBE-D3(BJ)": 101.5, "CCSD(T)": 116.0, "ωB97M-V in C-PCM": 103.8}], "agreement": {"margin": 4.0, "all methods": {"on_each_member's_sign": {"agree": 2, "disagree": 0}, "on_each_pair's_order": {"agree": 1, "disagree": 0}}, "PBE0-D3(BJ) against ωB97M-V": {"on_each_member's_sign": {"agree": 2, "disagree": 0}, "on_each_pair's_order": {"agree": 1, "disagree": 0}, "mean_difference": -6.15, "mean_absolute_difference_as_percent_of_the_mean_size": 6.4, "mean_absolute_difference_in_changes_between_members_as_percent_of_their_mean_size": 11.7}, "r²SCAN-D4 against ωB97M-V": {"on_each_member's_sign": {"agree": 2, "disagree": 0}, "on_each_pair's_order": {"agree": 1, "disagree": 0}, "mean_difference": -11.5, "mean_absolute_difference_as_percent_of_the_mean_size": 11.9, "mean_absolute_difference_in_changes_between_members_as_percent_of_their_mean_size": 7.8}, "LC-ωPBE-D3(BJ) against ωB97M-V": {"on_each_member's_sign": {"agree": 2, "disagree": 0}, "on_each_pair's_order": {"agree": 1, "disagree": 0}, "mean_difference": -2.45, "mean_absolute_difference_as_percent_of_the_mean_size": 2.5, "mean_absolute_difference_in_changes_between_members_as_percent_of_their_mean_size": 14.0}, "CCSD(T) against ωB97M-V": {"on_each_member's_sign": {"agree": 2, "disagree": 0}, "on_each_pair's_order": {"agree": 1, "disagree": 0}, "mean_difference": 9.9, "mean_absolute_difference_as_percent_of_the_mean_size": 10.3, "mean_absolute_difference_in_changes_between_members_as_percent_of_their_mean_size": 10.1}, "ωB97M-V in C-PCM against ωB97M-V": {"on_each_member's_sign": {"agree": 2, "disagree": 0}, "on_each_pair's_order": {"agree": 1, "disagree": 0}, "mean_difference": 2.15, "mean_absolute_difference_as_percent_of_the_mean_size": 3.7, "mean_absolute_difference_in_changes_between_members_as_percent_of_their_mean_size": 39.7}}}, {"quantity": "the free energy of the whole reaction with the neutral reagent, between separate molecules with no explicit water at 25 °C, in kJ/mol", "methods_and_checks": ["Each cluster is a free molecule, whose name gives the bond that breaks after a dash, or as atoms 1 and 2 of its SMILES, and one step's rate isn't a film's etch rate. The functionals' values are def2-TZVPD single points by PySCF 2.15.1, in SMD water unless another continuum is named, on B3LYP-D4's structures, which a learned potential proposed, and with B3LYP-D4's vibrations. Any CCSD(T) is Psi4 1.11's DLPNO, with MP2's correction to the basis limit and ωB97M-V's solvation. The separate reactants are the cluster alone, and the etchant with its waters, each at 1 mol/L but for water, which is pure.", "Against eight measured equilibria, ωB97M-V's net reactions are 28 kJ/mol (109%) too favourable for the four in which HF replaces a borate's OH, and 6 (47%) off on average for the rest."], "members": [{"member": "Si(NH₂)₂F–NHSiH₃", "ωB97M-V": -39.7, "PBE0-D3(BJ)": -36.4, "r²SCAN-D4": -41.8, "LC-ωPBE-D3(BJ)": -35.8, "CCSD(T)": -38.2, "ωB97M-V in C-PCM": -43.9}, {"member": "SiF₃–NHSiH₃", "ωB97M-V": -30.4, "PBE0-D3(BJ)": -28.5, "r²SCAN-D4": -34.3, "LC-ωPBE-D3(BJ)": -26.5, "CCSD(T)": -30.7, "ωB97M-V in C-PCM": -35.9}], "agreement": {"margin": 4.0, "all methods": {"on_each_member's_sign": {"agree": 2, "disagree": 0}, "on_each_pair's_order": {"agree": 1, "disagree": 0}}, "PBE0-D3(BJ) against ωB97M-V": {"on_each_member's_sign": {"agree": 2, "disagree": 0}, "on_each_pair's_order": {"agree": 1, "disagree": 0}, "mean_difference": 2.6, "mean_absolute_difference_as_percent_of_the_mean_size": 7.4, "mean_absolute_difference_in_changes_between_members_as_percent_of_their_mean_size": 15.1}, "r²SCAN-D4 against ωB97M-V": {"on_each_member's_sign": {"agree": 2, "disagree": 0}, "on_each_pair's_order": {"agree": 1, "disagree": 0}, "mean_difference": -3.0, "mean_absolute_difference_as_percent_of_the_mean_size": 8.6, "mean_absolute_difference_in_changes_between_members_as_percent_of_their_mean_size": 19.4}, "LC-ωPBE-D3(BJ) against ωB97M-V": {"on_each_member's_sign": {"agree": 2, "disagree": 0}, "on_each_pair's_order": {"agree": 1, "disagree": 0}, "mean_difference": 3.9, "mean_absolute_difference_as_percent_of_the_mean_size": 11.1, "mean_absolute_difference_in_changes_between_members_as_percent_of_their_mean_size": 0.0}, "CCSD(T) against ωB97M-V": {"on_each_member's_sign": {"agree": 2, "disagree": 0}, "on_each_pair's_order": {"agree": 1, "disagree": 0}, "mean_difference": 0.6, "mean_absolute_difference_as_percent_of_the_mean_size": 2.6, "mean_absolute_difference_in_changes_between_members_as_percent_of_their_mean_size": 19.4}, "ωB97M-V in C-PCM against ωB97M-V": {"on_each_member's_sign": {"agree": 2, "disagree": 0}, "on_each_pair's_order": {"agree": 1, "disagree": 0}, "mean_difference": -4.85, "mean_absolute_difference_as_percent_of_the_mean_size": 13.8, "mean_absolute_difference_in_changes_between_members_as_percent_of_their_mean_size": 14.0}}}]}